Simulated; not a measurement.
{"formula": "WO3", "space_group": "P6/mmm", "property": "band gap under pressure", "method": {"name": "r²SCAN, from cells of slightly less and more volume with the shape and atoms relaxed, at 0 K", "program": "dft", "known_error": "In our tests of r²SCAN on nine mostly stiff crystals without moments, the gap's dE/d ln V was on average 1.0 eV from the measured one and its dE/dP 7 meV per GPa, though a soft crystal's error per GPa can be many times that."}, "notes": ["The slopes leave out spin–orbit coupling, which can change them."], "caution": "The crystal's structure or ground state is in some doubt; see the notes after the results.", "structure": {"cell": {"a": 7.381, "c": 3.797}, "sites": [["W", "3f", 0.5, 0, 0], ["O", "3g", 0.5, 0, 0.5], ["O", "6l", 0.2142, 0.4284, 0]], "relaxed_in": "r²SCAN", "starting_structure": "a calculated one from the Materials Project"}, "values": {"gap_slope_with_pressure_meV_per_GPa": 7.4, "gap_slope_with_log_volume_eV": -1.43, "least_direct_gap_slope_with_log_volume_eV": -2.38, "hydrostatic_bulk_modulus_GPa": 193}, "measured": ["Measured on WO3 (P21/c): bulk modulus 27 GPa."], "ground_state": {"method": "r²SCAN", "program": "dft", "energy_above_hull_meV_per_atom": 48, "band_gap_eV": 0.97, "band_gap_with_spin_orbit_eV": 0.9, "magnetic_order": "none"}, "notes_on_the_results": {"notes": ["With 2% less and more volume (steps of 0.02 in ln V), and the shape and atoms relaxed, the pressure changes by +3.98 and −3.72 GPa, which is a bulk modulus of 193 GPa. Each 1% of volume changes a by 0.36% and c by 0.28%.", "The r²SCAN gap changes by +27 meV when squeezed and by −30 meV when stretched, so dE/d ln V is −1.43 eV and dE/dP is 7.4 meV per GPa.", "The least direct gap changes by +45 meV when squeezed and by −50 meV when stretched, so its dE/d ln V is −2.38 eV and its dE/dP is 12.4 meV per GPa.", "The remaining notes are on the crystal's structure and ground state.", "The crystal lies 48 meV per atom above another structure of this formula, a measured one (COD 2106293) in space group P-1.", "At its size, the gap in r²SCAN is typically 20 to 40% too narrow, by our tests, and can be under half the real one."]}, "run_times": {"this_property": ["r²SCAN relaxation in a fixed cell, 5 runs (12 atoms, 250 k-points): from 5 s (3 steps) to 9 s (1 step) on 16 vCPUs, summing to 34 s.", "r²SCAN single point with band energies, 3 runs (12 atoms, bands at 28 k-points): from 9 s (96 k-points) to 10 s (200 k-points) on 4 vCPUs (AMD EPYC), summing to 28 s.", "Together these used 11 vCPU-minutes."]}}